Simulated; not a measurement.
{"formula": "Eu11Cd6Sb12", "space_group": "C2/m", "property": "Mössbauer parameters", "of": {"nucleus": "151Eu"}, "method": {"name": "r²SCAN+rVV10", "program": "dft", "known_error": "In our tests its isomer shifts missed 26 measured ones by 1.3 mm/s on average, of a range of 14."}, "notes": ["The parameters are for atoms at rest. Velocities are for the γ ray of 21.54 keV. The coupling is eQVzz, for the ground level's tabulated quadrupole moment Q of +903 mb (Stone, IAEA, INDC(NDS)-0833, 2021). A site's number counts its element's sites in the structure's order.", "The isomer shift is against EuF₃, from the density at the nucleus by a straight line that is fitted to the measured shifts of 26 sites. It spreads the shifts of Eu(II) about half as widely again as they are measured. For Eu(III) it has held only in oxides and a fluoride. Beside Cl and Br, r²SCAN left that ion partly divalent, and its shift 4 mm/s too low. We haven't compared this nucleus's calculated couplings with measured ones.", "Spin–orbit coupling is left out, which can move the gradients at and beside Eu and Sb. In our tests it moved some heavy elements' by next to nothing, and Bi's in Bi₂Se₃ by over half.", "The gradients are those of the magnetic state, whose order, uneven filling of the orbitals or slight distortion can give a site a gradient or an asymmetry that the structure's symmetry forbids.", "In a metal, Eu that is really trivalent or of intermediate valence can come out too nearly divalent, with a shift that is several mm/s too low.", "The remaining notes are on the crystal's structure and ground state.", "r²SCAN can make the volume of a compound of divalent Eu 5% too small."], "caution": "The crystal's structure or ground state is in some doubt; see the notes after the results.", "values": {"sites": {"Eu1": {"isomer_shift_mm_per_s": -10.7, "quadrupole_coupling_mm_per_s": -8.07, "Vzz_1e21_V_per_m2": -6.42, "asymmetry": 0.73, "Vzz_axis": "at 19° to its shortest bond (to Sb)"}, "Eu2": {"isomer_shift_mm_per_s": -11.7, "quadrupole_coupling_mm_per_s": 10.61, "Vzz_1e21_V_per_m2": 8.44, "asymmetry": 0.02, "Vzz_axis": "along a"}, "Eu3": {"isomer_shift_mm_per_s": -9.9, "quadrupole_coupling_mm_per_s": -8.76, "Vzz_1e21_V_per_m2": -6.97, "asymmetry": 0.52, "Vzz_axis": "towards a neighbouring Sb"}, "Eu4": {"isomer_shift_mm_per_s": -10.8, "quadrupole_coupling_mm_per_s": -7.67, "Vzz_1e21_V_per_m2": -6.1, "asymmetry": 0.75, "Vzz_axis": "at 17° to its shortest bond (to Sb)"}, "Eu5": {"isomer_shift_mm_per_s": -10.9, "quadrupole_coupling_mm_per_s": -5.63, "Vzz_1e21_V_per_m2": -4.48, "asymmetry": 0.03, "Vzz_axis": "towards a neighbouring Sb"}, "Eu6": {"isomer_shift_mm_per_s": -11.1, "quadrupole_coupling_mm_per_s": 13.28, "Vzz_1e21_V_per_m2": 10.6, "asymmetry": 0.03, "Vzz_axis": "at 71° to its shortest bond (to Sb)"}}, "mean_isomer_shift_mm_per_s": -10.9}, "structure": {"cell": {"a": 32.316, "b": 4.707, "c": 12.264, "beta": 110.3}, "sites": [["Eu", "2a", 0, 0, 0], ["Eu", "4i", 0.0195, 0, 0.6773], ["Eu", "4i", 0.1139, 0, 0.5073], ["Eu", "4i", 0.1252, 0, 0.0127], ["Eu", "4i", 0.1998, 0, 0.3417], ["Eu", "4i", 0.2757, 0, 0.1324], ["Cd", "4i", 0.2213, 0, 0.6629], ["Cd", "4i", 0.3976, 0, 0.2522], ["Cd", "4i", 0.4523, 0, 0.7491], ["Sb", "4i", 0.0906, 0, 0.2317], ["Sb", "4i", 0.1533, 0, 0.7878], ["Sb", "4i", 0.2982, 0, 0.8684], ["Sb", "4i", 0.3094, 0, 0.4766], ["Sb", "4i", 0.453, 0, 0.1125], ["Sb", "4i", 0.4551, 0, 0.4997]], "relaxed_in": "r²SCAN+rVV10", "starting_structure": "a calculated one from the Open Quantum Materials Database"}, "ground_state": {"method": "r²SCAN+rVV10", "program": "dft", "energy_above_hull_meV_per_atom": 0, "magnetic_order": "ferromagnetic", "kind_of_order_is_decided_in_this_method": false}, "notes_on_the_results": {"notes": ["No hyperfine field is given, since in our tests at Eu and Gd its contact part was 3 to 8 times the whole measured field.", "The remaining notes are on the crystal's structure and ground state.", "The magnetic order is undecided, since the lowest states are too close to rank with confidence.", "r²SCAN puts europium's filled 4f states too high, which often closes a gap, and then makes its magnetic order unreliable. In that functional the crystal's electrons nearly fill whole bands, so the real one may well be a semiconductor.", "Spin–orbit coupling takes the ground state's density of states at the Fermi level from 0.16 to 0.49 per eV per atom.", "r²SCAN+rVV10 can choose the wrong magnetic order in a metal."]}, "run_times": {"this_property": ["r²SCAN+rVV10 single point with electric field gradients, 2 runs (29 atoms, spin-polarised): 5.2 min (80 k-points) and 13 min (192 k-points) on 16 vCPUs (AMD EPYC)."]}}